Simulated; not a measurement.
{"formula": "Ba2P2Se6", "space_group": "P2_1/c", "property": "band gap", "method": {"name": "HSE06, without phonons or spin–orbit coupling, but for the values that name the coupling", "program": "dft", "known_error": "In our tests on 150 semiconductors to which it gave 1 to 4 eV, HSE06 missed the measured gap by 0.3 eV on average, and was up to about 1 eV too narrow in ionic ones."}, "notes": ["HSE06's band edges were sought on its k-mesh, at points where the ground state's bands lie at or near their edges, and where its own levels pointed to a narrower gap. So a place that symmetry doesn't fix is usually taken from those bands, and is only rough.", "Coordinates of k are in the reciprocal axes of the conventional cell."], "caution": "The crystal's structure or ground state is in some doubt; see the notes after the results.", "values": {"band_gap_eV": 3.13, "gap_type": "indirect", "valence_top_at": "zone-boundary point k = (0.5, 0, 0)", "conduction_bottom_at": "near k = (0.15, 0.34, −0.54)", "least_direct_gap_eV": 3.23, "least_direct_gap_at": "zone-boundary point k = (0.5, 0, 0)", "band_gap_with_spin_orbit_eV": 3.11}, "structure": {"cell": {"a": 7.037, "b": 7.861, "c": 12.436, "beta": 123.63}, "sites": [["Ba", "4e", 0.2096, 0.0925, 0.2498], ["P", "4e", 0.1054, 0.6116, 0.0599], ["Se", "4e", 0.1449, 0.202, 0.9631], ["Se", "4e", 0.2847, 0.706, 0.9734], ["Se", "4e", 0.3255, 0.5173, 0.2571]], "relaxed_in": "r²SCAN+rVV10", "starting_structure": "a measured one from the Crystallography Open Database"}, "ground_state": {"method": "r²SCAN+rVV10", "program": "dft", "energy_above_hull_meV_per_atom": 0, "band_gap_eV": 2.54, "magnetic_order": "none"}, "notes_on_the_results": {"notes": ["The gap with spin–orbit coupling is HSE06's, less the 0.02 eV that the coupling takes from the gap in r²SCAN on this structure.", "The remaining notes are on the crystal's structure and ground state.", "Learned potentials relaxed some other structures of this formula and put them higher, and DFT didn't calculate them, so one may still be lower."]}, "run_times": {"this_property": ["HSE06 single point with band energies (20 atoms, 24 k-points, bands at 3 k-points): 4.5 min on 32 vCPUs (AMD EPYC).", "r²SCAN single point, 2 runs (20 atoms): 41 s (24 k-points) and 62 s (72 k-points) on 4 vCPUs (Intel Xeon).", "r²SCAN single point with band energies, 3 runs (20 atoms, 24 k-points): from 28 s (bands at 15 k-points) to 2.8 min (bands at 65 k-points) on 4 vCPUs, summing to 4.3 min.", "r²SCAN+SOC single point with band energies (20 atoms, 24 k-points, with a search for the band edges): 74 min on 16 vCPUs (AMD EPYC).", "Together these used 23 vCPU-hours.", "Of these, the runs added for a study of the band edges with spin–orbit coupling used 20 vCPU-hours."]}}